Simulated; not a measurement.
{"formula": "Ce5YS6", "space_group": "C2/m", "property": "magnetic ground state among collinear orders", "method": {"name": "r²SCAN", "program": "dft", "known_error": "On compounds of Ce, Yb and the actinides in our tests, it told rightly whether a magnet has a net moment or is an antiferromagnet in 29 of 41, and gave moments to 30 of 43 that have no magnetic order. Its competing phases and elements may have used any of our builds. Put on one zero, their energies agreed within 0.13 meV per atom in nine of ten, but about one magnetic run in fifty ended in another state."}, "notes": ["The moments are spins alone, and a site's is that within a sphere whose radius is about 0.4 of its atom's shortest bond.", "A label such as Ce1 counts that element's sites, in the structure's order.", "r²SCAN leaves the 4f electron of trivalent Ce at the Fermi level, which can make an insulator a metal. A partly filled 4f shell has several states in r²SCAN, and a calculation can end in one that is up to 0.1 eV per atom above the lowest.", "r²SCAN can give a metal moments that are too large, or that the real one lacks, and can choose the wrong order.", "The moment on Ce is the spin alone, without the orbital moment, which opposes the spin and is usually larger."], "caution": "Some of these results are doubtful; see the notes after them.", "values": {"magnetic_order": "antiferromagnetic", "kind_of_order_is_decided_in_this_method": false, "net_moment_μB_per_formula_unit": 0.0, "site_moments_μB": {"Ce1": [1.02, -1.02], "Ce2": [1.02, -1.02], "Ce3": [1.01, -1.01]}, "list_of_orders": [{"order": "the ground state's order (spins opposed in half of the Ce2–Ce2 pairs at 4.03 Å, all of the Ce1–Ce2 pairs at 4.04 Å, 3/4 of the Ce2–Ce3 pairs at 4.07 Å, half of the Ce1–Ce2 pairs at 4.07 Å, none of the Ce2–Ce3 pairs at 5.75 Å, none of the Ce1–Ce3 pairs at 5.76 Å and none of the Ce2–Ce3 pairs at 5.77 Å)", "energy_meV_per_magnetic_atom": -29}, {"order": "spins opposed in half of the Ce2–Ce2 pairs at 4.03 Å, none of the Ce1–Ce2 pairs at 4.04 Å, 3/4 of the Ce2–Ce3 pairs at 4.07 Å, half of the Ce1–Ce2 pairs at 4.07 Å, none of the Ce2–Ce3 pairs at 5.75 Å, all of the Ce1–Ce3 pairs at 5.76 Å and none of the Ce2–Ce3 pairs at 5.77 Å", "energy_meV_per_magnetic_atom": -28}, {"order": "spins opposed in half of the Ce2–Ce2 pairs at 4.03 Å, all of the Ce1–Ce2 pairs at 4.04 Å, 1/4 of the Ce2–Ce3 pairs at 4.07 Å, half of the Ce1–Ce2 pairs at 4.07 Å, all of the Ce2–Ce3 pairs at 5.75 Å, all of the Ce1–Ce3 pairs at 5.76 Å and all of the Ce2–Ce3 pairs at 5.77 Å", "energy_meV_per_magnetic_atom": -27}, {"order": "parallel spins", "energy_meV_per_magnetic_atom": 0}]}, "structure": {"cell": {"a": 7.05, "b": 12.212, "c": 7.048, "beta": 109.51}, "sites": [["Ce", "2a", 0, 0, 0], ["Ce", "4g", 0, 0.3309, 0], ["Ce", "4h", 0, 0.1663, 0.5], ["Y", "2d", 0, 0.5, 0.5], ["S", "4i", 0.258, 0, 0.7459], ["S", "8j", 0.2431, 0.3378, 0.7432]], "relaxed_in": "r²SCAN", "starting_structure": "a calculated one from the Alexandria database"}, "ground_state": {"method": "r²SCAN", "program": "dft", "energy_above_hull_meV_per_atom": 4}, "notes_on_the_results": {"notes": ["By their coarse meshes of k-points, the list's energies can be several meV off.", "The magnetic order is undecided, since the lowest states are too close to rank with confidence. One of them has a net moment of 3.2 μB per formula unit, and the values are for another. Spins are opposed in all of the Ce1–Ce2 pairs at 4.04 Å and in half of the Ce2–Ce2 pairs at 4.04 Å. The spins form alternating (111) layers, 1.3 Å apart. The pairs that S bridges at over 140° are Ce–S–Ce at 5.76 Å (177°), all parallel.", "This is the lowest state found from 31 collinear starts. The list's distances and energies, per Ce, are from rougher runs with fewer k-points, on the structure relaxed from parallel spins. With the two compared states relaxed and with the full k-points, this state lies 3.9 meV per Ce below the state that parallel spins led to. The list leaves out further states, from −25 up."]}}